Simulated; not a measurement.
{"material": "amorphous Sn₀.₈Ga₀.₂O₁.₉ on Si", "family": "amorphous insulators on silicon, germanium and other cubic channels", "design": {"channel": "Si", "host": "Sn", "guest": "Ga", "share": 0.2, "nitrogen": 0}, "what": "one cell of amorphous Sn₀.₈Ga₀.₂O₁.₉", "formula": "Ga8Sn32O76", "method": "Quenched from the melt with the learned potential PET-MAD, which also gave the vibrations, and relaxed with its cell in r²SCAN (our DFT code). The gap with vibrations is from one snapshot, so its difference from the gap at rest is noisy. A gap is at Γ. It passes over one filled level for every 20 anions, and up to as many empty ones that are spread over fewer than ten atoms. The optical permittivity is from r²SCAN in VASP.", "check_against_measurements": {"summary": "This method failed its check, against internal photoemission from one group on 12 channels and photoemission from seven groups on silicon. Between channels, a change in the insulator's conduction edge over the channel's valence edge was 0.68 eV off (root mean square), where 0.5 was allowed and predicting no change gives 0.70. A change of insulator was 0.69 eV off for electrons, against 0.64, and 0.87 for holes, against 0.92. Without silica, both were about twice as far off as predicting no change. Against internal photoemission, the conduction edges of insulators other than silica lay 0.5 eV too low on silicon, on average, and 0.5 eV too high on germanium. Barriers for holes were 0.7 eV too high on average, and Al₂O₃'s and HfO₂'s on silicon 0.9 to 2.3 eV too high. Nine of the alloy channels weren't compared, SiGe among them. The channel's gap, which the barrier for electrons subtracts, is unchecked, as are the density, the permittivity and the bonds.", "properties": {}}, "caveats": ["By our own rule, a cell is partly crystallised if its cations' strongest Bragg peak is over half a perfect crystal's. Glassy ones have 0.15 to 0.4 of it, and some lie between.", "The hybrid's gaps of these glasses can miss those of real films by about 2 eV either way. Silica's is 9.9 eV against a measured 8.9 (Afanas'ev and Stesmans, 2000)."], "quench_ps": 13.8, "partly_crystallised": false, "density_g_cm3": 5.684, "optical_permittivity_zz": 3.88, "gap_ev": {"r2scan": 1.502, "hse06": 2.54, "dielectric_dependent_pbe0": 3.343, "dielectric_dependent_pbe0_with_vibrations": 3.034}, "cations": {"Ga": {"anions_around": 4.625, "median_bond_angstrom": 1.894}, "Sn": {"anions_around": 5.531, "median_bond_angstrom": 2.054}}, "largest_force_left_ev_angstrom": 0.044, "structure_from_learned_potential": {"lattice_angstrom": [[11.842, 0.0, 0.0], [0.0, 11.842, 0.0], [0.0, 0.0, 11.842]], "sites_fractional": [["O", 0.6748, 0.9331, 0.3142], ["O", 0.0441, 0.0487, 0.6939], ["O", 0.6906, 0.6796, 0.9146], ["O", 0.2423, 0.9075, 0.0989], ["Sn", 0.3538, 0.039, 0.0507], ["O", 0.029, 0.9403, 0.418], ["O", 0.3822, 0.3736, 0.8378], ["Sn", 0.132, 0.5727, 0.8703], ["Sn", 0.8518, 0.9281, 0.3933], ["Sn", 0.8693, 0.431, 0.7382], ["O", 0.5258, 0.5103, 0.9442], ["Ga", 0.8317, 0.7311, 0.9559], ["Sn", 0.8856, 0.6714, 0.2581], ["O", 0.2747, 0.6775, 0.8434], ["Sn", 0.0894, 0.7774, 0.3953], ["O", 0.5137, 0.0001, 0.0882], ["Sn", 0.3294, 0.809, 0.219], ["Sn", 0.1622, 0.2926, 0.4287], ["Sn", 0.8913, 0.2089, 0.4432], ["Sn", 0.1073, 0.0444, 0.5347], ["O", 0.3992, 0.3822, 0.1222], ["O", 0.5832, 0.6716, 0.4786], ["O", 0.1743, 0.452, 0.7535], ["O", 0.8521, 0.8396, 0.2378], ["Sn", 0.9336, 0.6816, 0.6014], ["Sn", 0.8735, 0.47, 0.0295], ["O", 0.4563, 0.5295, 0.3718], ["O", 0.5278, 0.5691, 0.1514], ["O", 0.728, 0.5993, 0.2998], ["O", 0.478, 0.7917, 0.3014], ["O", 0.7633, 0.8998, 0.5241], ["Ga", 0.39, 0.698, 0.7428], ["O", 0.3798, 0.7466, 0.064], ["O", 0.5284, 0.1359, 0.2765], ["O", 0.8627, 0.0853, 0.3378], ["O", 0.5231, 0.6108, 0.713], ["Sn", 0.5346, 0.6765, 0.0116], ["Sn", 0.3866, 0.9718, 0.5832], ["O", 0.9147, 0.7438, 0.4185], ["O", 0.3626, 0.9437, 0.9083], ["O", 0.3739, 0.1779, 0.9457], ["O", 0.5714, 0.2762, 0.8041], ["O", 0.8546, 0.6344, 0.0833], ["O", 0.6225, 0.3805, 0.2389], ["O", 0.3972, 0.8462, 0.6985], ["Sn", 0.005, 0.8885, 0.7733], ["O", 0.2953, 0.621, 0.224], ["O", 0.9479, 0.4996, 0.8788], ["O", 0.1291, 0.8994, 0.8779], ["O", 0.0831, 0.6493, 0.7245], ["O", 0.5241, 0.8961, 0.5113], ["O", 0.9985, 0.2948, 0.7423], ["Sn", 0.9014, 0.1544, 0.7304], ["Sn", 0.351, 0.1428, 0.3095], ["O", 0.6293, 0.8216, 0.7186], ["O", 0.8407, 0.1265, 0.5786], ["Sn", 0.1687, 0.5496, 0.6114], ["O", 0.9418, 0.5106, 0.6128], ["O", 0.8061, 0.8739, 0.0134], ["O", 0.619, 0.0237, 0.8742], ["O", 0.3732, 0.9731, 0.2698], ["Ga", 0.1524, 0.2941, 0.7749], ["Sn", 0.5202, 0.9696, 0.3575], ["O", 0.3226, 0.3091, 0.3515], ["Ga", 0.6787, 0.6692, 0.7562], ["O", 0.0865, 0.6501, 0.5039], ["O", 0.047, 0.2064, 0.5288], ["O", 0.3295, 0.6179, 0.6094], ["O", 0.0276, 0.4788, 0.096], ["O", 0.157, 0.2795, 0.9284], ["O", 0.2439, 0.8091, 0.3612], ["O", 0.8237, 0.1759, 0.9187], ["O", 0.2285, 0.4976, 0.9985], ["O", 0.2955, 0.1623, 0.1507], ["Sn", 0.768, 0.4265, 0.3021], ["Sn", 0.1545, 0.5876, 0.1352], ["Sn", 0.7104, 0.8951, 0.1554], ["Sn", 0.409, 0.208, 0.7817], ["O", 0.2267, 0.9388, 0.5702], ["O", 0.6287, 0.7529, 0.137], ["Ga", 0.5891, 0.1295, 0.1323], ["Sn", 0.2988, 0.3366, 0.9883], ["O", 0.8727, 0.9971, 0.8048], ["Ga", 0.7006, 0.2684, 0.896], ["O", 0.1701, 0.4457, 0.2466], ["Sn", 0.5412, 0.4443, 0.7802], ["O", 0.787, 0.3374, 0.4377], ["O", 0.9222, 0.5138, 0.3149], ["O", 0.5958, 0.2484, 0.0327], ["Ga", 0.653, 0.8039, 0.5629], ["Sn", 0.4768, 0.5544, 0.5437], ["O", 0.0572, 0.6949, 0.2406], ["Sn", 0.3405, 0.458, 0.2683], ["O", 0.1213, 0.6903, 0.0017], ["O", 0.7259, 0.41, 0.9767], ["O", 0.4575, 0.0593, 0.7126], ["O", 0.2618, 0.2127, 0.6988], ["O", 0.7291, 0.0563, 0.1062], ["O", 0.2058, 0.1296, 0.407], ["O", 0.992, 0.8363, 0.6172], ["Sn", 0.5673, 0.6522, 0.2982], ["O", 0.7657, 0.6857, 0.6235], ["O", 0.4831, 0.7553, 0.8739], ["O", 0.4263, 0.0821, 0.4581], ["Sn", 0.5111, 0.914, 0.8124], ["Sn", 0.2516, 0.8123, 0.9508], ["Ga", 0.0095, 0.4057, 0.235], ["O", 0.0189, 0.2907, 0.3358], ["O", 0.7095, 0.5049, 0.7571], ["O", 0.4977, 0.4091, 0.6181], ["Sn", 0.7703, 0.02, 0.9372], ["O", 0.783, 0.2901, 0.7498], ["O", 0.8596, 0.3659, 0.1672], ["O", 0.2061, 0.4319, 0.5023], ["O", 0.9111, 0.7538, 0.8293], ["Sn", 0.5724, 0.4115, 0.0825]]}, "structure_after_r2scan": {"lattice_angstrom": [[11.857, -0.238, 0.04], [-0.238, 11.737, -0.333], [0.04, -0.333, 11.713]], "sites_fractional": [["O", 0.6858, 0.9349, 0.3274], ["O", 0.0397, 0.0591, 0.704], ["O", 0.6914, 0.6849, 0.918], ["O", 0.2392, 0.9049, 0.1067], ["Sn", 0.3422, 0.0431, 0.0481], ["O", 0.04, 0.955, 0.4407], ["O", 0.369, 0.371, 0.8207], ["Sn", 0.1235, 0.5673, 0.8674], ["Sn", 0.8666, 0.9345, 0.4155], ["Sn", 0.8577, 0.4231, 0.7323], ["O", 0.5209, 0.5092, 0.9395], ["Ga", 0.8373, 0.7315, 0.959], ["Sn", 0.8962, 0.6728, 0.266], ["O", 0.2683, 0.6763, 0.8416], ["Sn", 0.0966, 0.7912, 0.425], ["O", 0.5006, 0.0092, 0.0695], ["Sn", 0.3306, 0.8085, 0.2251], ["Sn", 0.1669, 0.294, 0.4107], ["Sn", 0.9009, 0.2096, 0.434], ["Sn", 0.1302, 0.072, 0.5575], ["O", 0.3943, 0.3862, 0.1123], ["O", 0.5872, 0.673, 0.4828], ["O", 0.168, 0.4468, 0.7419], ["O", 0.868, 0.8417, 0.2508], ["Sn", 0.9345, 0.6725, 0.6083], ["Sn", 0.8694, 0.4686, 0.0275], ["O", 0.4576, 0.5332, 0.3675], ["O", 0.5341, 0.5749, 0.1488], ["O", 0.7333, 0.6017, 0.3006], ["O", 0.4801, 0.7907, 0.3075], ["O", 0.7728, 0.9023, 0.5424], ["Ga", 0.3924, 0.6934, 0.7494], ["O", 0.3788, 0.7467, 0.0667], ["O", 0.5396, 0.1365, 0.2824], ["O", 0.876, 0.0753, 0.3301], ["O", 0.5235, 0.6074, 0.7145], ["Sn", 0.536, 0.6831, 0.0153], ["Sn", 0.3893, 0.9572, 0.5809], ["O", 0.9212, 0.7471, 0.4289], ["O", 0.3511, 0.9408, 0.9032], ["O", 0.3525, 0.1812, 0.9402], ["O", 0.5565, 0.2734, 0.802], ["O", 0.8577, 0.6364, 0.0845], ["O", 0.6184, 0.386, 0.234], ["O", 0.4015, 0.8371, 0.6958], ["Sn", 0.0046, 0.8945, 0.7766], ["O", 0.2948, 0.6217, 0.227], ["O", 0.9426, 0.498, 0.8751], ["O", 0.1222, 0.9019, 0.8889], ["O", 0.0786, 0.6417, 0.724], ["O", 0.5345, 0.8988, 0.5158], ["O", 0.9823, 0.2934, 0.7397], ["Sn", 0.8865, 0.1472, 0.7281], ["Sn", 0.3644, 0.1409, 0.3182], ["O", 0.6302, 0.8231, 0.7265], ["O", 0.8503, 0.1198, 0.5643], ["Sn", 0.1705, 0.5494, 0.6062], ["O", 0.929, 0.4997, 0.6053], ["O", 0.8238, 0.8817, 0.0182], ["O", 0.6238, 0.0327, 0.8689], ["O", 0.3862, 0.9711, 0.2705], ["Ga", 0.1362, 0.29, 0.7634], ["Sn", 0.5301, 0.9696, 0.3625], ["O", 0.3308, 0.3122, 0.3454], ["Ga", 0.6797, 0.6711, 0.7582], ["O", 0.0871, 0.6439, 0.5022], ["O", 0.0549, 0.2232, 0.5249], ["O", 0.3324, 0.6144, 0.6095], ["O", 0.0245, 0.4772, 0.0921], ["O", 0.1453, 0.2826, 0.9179], ["O", 0.2506, 0.8167, 0.375], ["O", 0.8176, 0.1774, 0.9139], ["O", 0.2255, 0.5032, 0.9929], ["O", 0.296, 0.1581, 0.1649], ["Sn", 0.7665, 0.4247, 0.2998], ["Sn", 0.1527, 0.5894, 0.1377], ["Sn", 0.7383, 0.9019, 0.1696], ["Sn", 0.3921, 0.2025, 0.7748], ["O", 0.2258, 0.9437, 0.5833], ["O", 0.6351, 0.7676, 0.1405], ["Ga", 0.5853, 0.1294, 0.1305], ["Sn", 0.2898, 0.3452, 0.9763], ["O", 0.8635, 0.9891, 0.7998], ["Ga", 0.6866, 0.2568, 0.8899], ["O", 0.17, 0.4365, 0.2349], ["Sn", 0.5393, 0.4403, 0.7726], ["O", 0.7889, 0.3276, 0.4259], ["O", 0.9236, 0.5113, 0.3146], ["O", 0.5901, 0.2452, 0.0297], ["Ga", 0.6579, 0.8054, 0.5704], ["Sn", 0.4773, 0.5519, 0.5408], ["O", 0.0661, 0.6975, 0.2505], ["Sn", 0.338, 0.4598, 0.2643], ["O", 0.1143, 0.6878, 0.0045], ["O", 0.7201, 0.4092, 0.9707], ["O", 0.4501, 0.0555, 0.7159], ["O", 0.2413, 0.1975, 0.6827], ["O", 0.7247, 0.0575, 0.1089], ["O", 0.2179, 0.1331, 0.4139], ["O", 0.0065, 0.8278, 0.62], ["Sn", 0.575, 0.6579, 0.3009], ["O", 0.7676, 0.6844, 0.6264], ["O", 0.4843, 0.7592, 0.8794], ["O", 0.4319, 0.0789, 0.4669], ["Sn", 0.5071, 0.9172, 0.8177], ["Sn", 0.2419, 0.8104, 0.9549], ["Ga", 0.0064, 0.4006, 0.2274], ["O", 0.022, 0.2835, 0.3212], ["O", 0.7059, 0.5017, 0.7538], ["O", 0.498, 0.4049, 0.6056], ["Sn", 0.7697, 0.0179, 0.9404], ["O", 0.767, 0.2777, 0.7407], ["O", 0.8543, 0.3607, 0.1594], ["O", 0.2129, 0.4398, 0.4844], ["O", 0.9109, 0.7525, 0.8261], ["Sn", 0.569, 0.4136, 0.076]]}, "run_times": ["r²SCAN and HSE06 on the channel's crystal in our DFT code (8 atoms): 26 s on 16 vCPUs (Intel Xeon).", "melt, quench and vibrations of the glass with PET-MAD, 6 runs (116 atoms): 1,945 to 2,359 s each on 4 vCPUs (AMD EPYC, Intel Xeon).", "r²SCAN relaxation of the glass in our DFT code, 6 runs (116 atoms): 123 to 520 s each on 16 vCPUs (AMD EPYC, Intel Xeon).", "levels of the glass in our DFT code, once with HSE06 and twice with dielectric-dependent PBE0, 6 runs (116 atoms): 634 to 884 s each on 16 vCPUs (Intel Xeon).", "melt and quench of the insulator on the channel with PET-MAD, 10 runs (220 atoms): 538 to 1,325 s each on 16 vCPUs (AMD EPYC, Intel Xeon).", "r²SCAN relaxation of the stack in our DFT code, 10 runs (220 atoms): 168 to 355 s each on 16 vCPUs (AMD EPYC, Intel Xeon)."]}